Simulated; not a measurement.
{"formula": "GaAlAs2", "space_group": "I-42d", "property": "point defect", "of": {"defect": "Al on Ga's site"}, "method": {"name": "HSE06 supercell at one k-point, with the atoms held where r²SCAN left them after a search in PBEsol, and corrected for its size", "program": "VASP 6.6.1, with our DFT code for the band gap and the permittivities, and pydefect 0.10.1 for the correction"}, "notes": ["VASP then ran HSE06 on one of the defect's structures and on the perfect cell, with the atoms held. Those are the states that were stable in r²SCAN or might become so, and the hybrid hasn't tested any other charge. The valence-band top is the perfect cell's highest level, moved by r²SCAN's step from its k-point to the true top, and the gap of 2.1 eV is HSE06's by our DFT code.", "An electron that might trap itself beside it wasn't sought. Only the nearest neighbours are listed, so longer bonds may be left out.", "The remaining notes are on the crystal's structure and ground state.", "The gap in r²SCAN is typically 20 to 30% too narrow, by our tests."], "caution": "Some of these results are doubtful; see the notes after them.", "values": {"host_band_gap_eV": 2.08, "stable_charges": [0], "transition_levels": []}, "structure": {"cell": {"a": 5.672, "c": 11.349}, "sites": [["Ga", "4a", 0, 0, 0], ["Al", "4b", 0, 0, 0.5], ["As", "8d", 0.2501, 0.25, 0.125]], "relaxed_in": "r²SCAN", "starting_structure": "a calculated one from the Alexandria database"}, "ground_state": {"method": "r²SCAN", "program": "our DFT code", "energy_above_hull_meV_per_atom": 4, "magnetic_order": "none"}, "notes_on_the_results": {"notes": ["Charges from +2 to −2 were calculated, in a supercell of 48 atoms whose images lie 10.6 Å apart. There, at one mean-value k-point, away from Γ, VASP relaxed 14 defect structures with PBEsol, and then, with r²SCAN, the best at each charge that the defect held. A relaxation stops, often at its first step in the second functional, once it is predicted to gain under 4 meV more in the first or 8 meV in the second, and that gain is counted. One that runs out of steps may have up to 50 meV left. The size correction (after Kumagai and Oba) uses a static permittivity of 11.7.", "The defect is neutral at every Fermi level, with no level found in the gap. No positive state was found to be stable in the gap. No negative state was found to be stable in the gap.", "Counting from the valence-band top, the study from r²SCAN's energies, in the same gap, has no level in the gap.", "At a charge of 0, it has 4 As at 2.45 Å, where Ga had 4 As at 2.46 Å.", "Another form of this crystal is 1 meV per atom lower, so this one may be unstable to a distortion that this supercell can't hold."], "on_the_method": {"known_error": "This sort of defect wasn't checked systematically, but donors' levels deeper than 0.1 eV were 0.3 eV from measured ones on average, and anion vacancies' 0.5 eV."}}, "run_times": {"this_property": ["Our DFT code, r²SCAN single point (8 atoms, 75 k-points): 6 s on 4 vCPUs (AMD EPYC).", "Our DFT code, HSE06 single point with band energies (8 atoms, 75 k-points, bands at 3 k-points): 44 s on 16 vCPUs (AMD EPYC).", "Our DFT code, r²SCAN single point with band energies (8 atoms, 5×5×5 k-mesh, bands at 4 k-points): 7 s on 4 vCPUs (AMD EPYC).", "Our DFT code, r²SCAN DFPT Γ-point phonons, permittivity and Born charges with their ground state (8 atoms, 75 k-points, 7×7×7 k-mesh for the density and further k-points of its own for the field's response): 45 s on 16 vCPUs (AMD EPYC).", "pydefect, finite-size charge corrections, 11 runs: 1 to 2 s each on 4 vCPUs (AMD EPYC), summing to 21 s.", "Its runs, timed or not, include those on the perfect crystal, and the semilocal search for the defect's structures."]}}